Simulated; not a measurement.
{"material": "amorphous In₃₆Zn₃₆Ge₂₈ oxide", "nominal_atomic_percent": {"Ge": 11.38, "In": 14.63, "O": 59.35, "Zn": 14.63}, "how_its_cells_were_made": "The learned potential PET-MAD-S 1.6 cooled 6 melts of about 96 atoms (starting temperature 3500 to 3900 K) at 76 to 86 K/ps, with its pressure corrected to DFT's, to 45% of their starting temperature, and then to 300 K in a few ps. VASP, in r²SCAN+rVV10 without spin, then relaxed each glass's atoms and volume at 0 K. Springs kept the hot anions from pairing. So fast a quench leaves more disorder than a real glass has, and the composition may really crystallise or unmix.", "cell": "Number 4 of 6. One cell's values scatter about the glass's.", "atoms_in_the_cell": {"Ge": 11, "In": 14, "O": 57, "Zn": 14}, "structure": {"method": "A learned potential's quench, last relaxed in r²SCAN+rVV10 by our DFT code.", "cubic_cell_side_angstrom": 10.717, "positions_angstrom": {"Ge": [[7.13, 10.19, 0.51], [10.35, 9.97, 3.34], [7.1, 6.16, 7.4], [1.88, 2.9, 1.04], [7.52, 8.85, 3.49], [8.38, 1.63, 2.56], [10.18, 5.61, 6.34], [0.05, 8.66, 9.2], [1.96, 6.6, 5.6], [8.14, 0.95, 6.87], [10.32, 3.88, 8.97]], "In": [[5.25, 4.78, 0.05], [2.99, 9.64, 7.88], [4.86, 8.18, 5.52], [6.27, 9.43, 8.25], [3.27, 7.61, 10.46], [7.34, 2.23, 9.94], [4.27, 9.55, 2.76], [5.52, 0.82, 5.12], [8.47, 5.46, 3.61], [2.76, 5.51, 2.88], [10.68, 0.68, 8.01], [1.89, 3.01, 6.54], [1.43, 0.1, 0.62], [7.93, 7.09, 0.05]], "O": [[0.12, 9.38, 1.77], [7.27, 7.18, 3.78], [9.17, 5.97, 1.56], [6.56, 4.75, 3.74], [6.77, 3.48, 0.97], [3.98, 5.93, 9.55], [0.65, 2.66, 8.24], [7.55, 8.98, 9.98], [6.1, 6.59, 0.87], [3.69, 0.18, 4.21], [9.97, 4.76, 4.77], [4.37, 7.61, 3.51], [0.24, 7.19, 6.14], [1.46, 6.79, 3.87], [6.12, 9.61, 4.22], [9.48, 4.61, 7.61], [4.78, 10.04, 6.71], [2.94, 7.91, 6.33], [5.52, 3.1, 9.36], [7.67, 9.96, 6.74], [2.76, 1.52, 1.8], [9.03, 3.53, 10.05], [1.1, 9.61, 4.17], [1.89, 0.51, 7.03], [9.96, 7.4, 10.07], [1.51, 2.25, 4.68], [3.05, 3.54, 10.62], [5.55, 10.27, 1.33], [0.54, 2.02, 0.42], [8.13, 0.96, 0.9], [8.61, 1.32, 8.52], [1.37, 3.98, 2.35], [6.25, 4.84, 6.63], [10.22, 9.27, 7.66], [9.08, 9.16, 4.3], [2.9, 0.51, 9.65], [9.07, 3.26, 2.67], [4.68, 2.74, 4.53], [4.46, 8.95, 9.31], [3.36, 5.45, 4.99], [4.46, 4.66, 2.1], [3.5, 3.39, 7.71], [6.11, 7.6, 7.08], [9.86, 0.92, 3.21], [7.92, 9.15, 1.82], [8.52, 6.61, 6.37], [6.27, 0.38, 9.78], [1.3, 5.07, 6.56], [7.29, 5.93, 9.09], [0.75, 4.95, 9.75], [2.87, 9.25, 1.22], [9.68, 1.13, 6.11], [6.62, 1.83, 6.57], [1.98, 6.68, 1.19], [6.88, 1.52, 3.41], [1.77, 8.27, 9.07], [0.08, 10.3, 9.86]], "Zn": [[4.43, 10.56, 10.52], [5.53, 3.31, 7.47], [1.9, 0.23, 5.17], [0.08, 3.19, 3.73], [2.58, 4.77, 9.04], [8.58, 4.22, 1.02], [9.21, 8.53, 6.25], [5.09, 4.63, 5.08], [5.69, 6.3, 2.72], [5.85, 3.21, 2.77], [1.53, 8.17, 2.49], [3.18, 2.07, 3.57], [3.68, 2.21, 9.3], [0.24, 6.14, 0.54]]}}, "density": {"method": "The volume that VASP's r²SCAN+rVV10 gave after the learned potential's quench.", "known_error": "It was 4% from the measured density (root mean square) in 45 oxide glasses and dense films.", "g_per_cm3": 5.71}, "thermal_conductivity": {"method": "Calculated by the harmonic theory of Allen and Feldman, in r²SCAN+rVV10 without spin, by our plane-wave PAW DFT code. That relaxed the cell's atoms again at its volume, to 0.003 eV/Å, and found its force constants by perturbation theory, at 500 eV and Γ. They were interpolated to 4×4×4 wavevectors, with the long-ranged forces of the Born charges. A mode's diffusivity sums its couplings to the others by the heat flux, and we gave that sum's delta function a Gaussian's standard deviation of 1 meV, which is four spacings of the lower half of the modes. The modes have Bose–Einstein statistics, and the structure is frozen at every temperature. Anharmonicity, the long free paths of sound waves, any electrons' heat and a film's interfaces are left out.", "known_error": "It usually reads low, and it failed its check on films. For about 55 bulk oxide glasses at room temperature, it gave a median 0.8 of the measured value, and 0.65 to 1.1 for eight in ten. About a quarter of those were measured as diffusivities, which we multiplied by our own heat capacities. For 19 oxide and nitride films the median was 0.8 too, but that range was 0.5 to 1.6, and it predicted the changes between one laboratory's films no better than assuming none. In–Zn and In–Ga–Zn oxides read 0.45 to 0.75, and no oxide of Hf or Zr could be checked. Other temperatures are nearly unchecked, and the cold values can be much lower still, as Si₃N₄'s was at 100 K.", "at_300_k_w_per_m_k": 0.687, "along_x_y_and_z_at_300_k_w_per_m_k": [0.685, 0.7, 0.677], "by_temperature_w_per_m_k": {"100 K": 0.408, "150 K": 0.523, "200 K": 0.6, "250 K": 0.651, "300 K": 0.687, "400 K": 0.73, "500 K": 0.754, "600 K": 0.768}}, "dielectric_response": {"method": "Perturbation theory in r²SCAN+rVV10 by our DFT code, on a shifted 2×2×2 mesh, with the ions' part from the harmonic modes at Γ. One soft mode can dominate that part in a cell.", "known_error": "These weren't themselves checked against measurements. In 356 oxide cells both constants were a median 2% above those of a method in VASP, whose static constant erred by about 25% against measured oxides. That one was 1.6 to 1.8 times too high for five of nine films with much La or Zr, and only 0.4 to 0.6 of the four highest measured constants, those of Nb₂O₅, SrTa₂O₆, LaLuO₃ and a bismuth borate.", "electronic_dielectric_constant": 3.91, "static_dielectric_constant": 11.8, "mean_born_charges_e": {"Ge": 3.41, "In": 3.24, "O": -1.98, "Zn": 2.13}}, "run_times": ["r²SCAN+rVV10 relaxation, perturbation theory with a field and Allen–Feldman sums in our DFT code (96 atoms): 600 s on 16 vCPUs (AMD EPYC)."]}